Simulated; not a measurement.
{"material": "amorphous Hf₀.₉Si₀.₁O₂ on InP", "family": "amorphous insulators on silicon, germanium and other cubic channels", "design": {"channel": "InP", "host": "Hf", "guest": "Si", "share": 0.1, "nitrogen": 0}, "what": "one periodic stack of amorphous Hf₀.₉Si₀.₁O₂ and InP(001), with two interfaces", "formula": "Hf42In48O106P40Si5", "method": "A stack is periodic, with two abrupt interfaces on InP(001), and has no native oxide, interlayer, hydrogen or fixed charge. Both of the channel's faces end in In. The insulator has just enough extra anions to take the electrons of the faces' cut bonds. The insulator was melted and quenched between the faces by the learned potential PET-MAD, with every mass set to 25 u, under restraints that keep the channel whole, its back bonds free of anions, the anions apart and the film unpolarised. Then r²SCAN relaxed it for up to about eight steps at one k-point, with the channel's inner planes held, and lined up the two sides by the potentials at their atoms. The insulator's edges are medians over 6 cells of the glass alone, which PET-MAD quenched and r²SCAN relaxed. They are from PBE0 with 1/ε∞ of exact exchange, in one snapshot of PET-MAD's zero-point and 300 K vibrations. The channel's edges are HSE06's at r²SCAN's lattice, with the valence edge raised as spin–orbit coupling raises r²SCAN's. The code is our DFT code, but for the channel's lattice and spin–orbit shift and the glass's ε∞, which are VASP's.", "check_against_measurements": {"summary": "This method failed its check, against internal photoemission from one group on 12 channels and photoemission from seven groups on silicon. Between channels, a change in the insulator's conduction edge over the channel's valence edge was 0.68 eV off (root mean square), where 0.5 was allowed and predicting no change gives 0.70. A change of insulator was 0.69 eV off for electrons, against 0.64, and 0.87 for holes, against 0.92. Without silica, both were about twice as far off as predicting no change. Against internal photoemission, the conduction edges of insulators other than silica lay 0.5 eV too low on silicon, on average, and 0.5 eV too high on germanium. Barriers for holes were 0.7 eV too high on average, and Al₂O₃'s and HfO₂'s on silicon 0.9 to 2.3 eV too high. Nine of the alloy channels weren't compared, SiGe among them. The channel's gap, which the barrier for electrons subtracts, is unchecked, as are the density, the permittivity and the bonds.", "properties": {}}, "caveats": ["The potential feels no long-range field, and it sets where the ions near the interface end up, and so the interface's dipole. Melting eight pairs again in r²SCAN moved their mean barriers by up to 0.7 eV, and the standard errors leave that out.", "A stack has a gap if r²SCAN gives it over 0.3 eV at its one k-point. The others are averaged in, and the mean is unsound if they are the majority.", "By our own rule, a cell is partly crystallised if its cations' strongest Bragg peak is over half a perfect crystal's. Glassy ones have 0.15 to 0.4 of it, and some lie between.", "The hybrid's gaps of these glasses can miss those of real films by about 2 eV either way. Silica's is 9.9 eV against a measured 8.9 (Afanas'ev and Stesmans, 2000)."], "this_stack": {"electron_barrier_ev": 2.931, "hole_barrier_ev": 2.217, "r2scan_gap_at_one_k_point_ev": 1.789}, "mean_of_all_stacks": {"electron_barrier_ev": 2.869, "hole_barrier_ev": 2.281, "percent_with_a_gap": 100.0}, "partly_crystallised": false, "strongest_bragg_peak_of_the_cations": 0.213, "mean_atom_of_the_channel_faces": {"bonds_to_insulator_anions": 2.438, "bonds_to_insulator_cations": 0.062, "bonds_along_the_face": 0.0, "share_with_under_four_bonds": 0.0}, "largest_force_left_ev_angstrom": 0.085, "quench_ps": 13.8, "structure_from_learned_potential": {"lattice_angstrom": [[11.81, 0.0, 0.0], [0.0, 11.81, 0.0], [0.0, 0.0, 31.532]], "sites_fractional": [["In", 0.9953, 0.0369, 0.4736], ["In", 0.317, 0.2422, 0.4931], ["In", 0.018, 0.4951, 0.4641], ["In", 0.2418, 0.7472, 0.4733], ["In", 0.52, 0.9912, 0.4638], ["In", 0.7359, 0.2442, 0.4601], ["In", 0.5009, 0.507, 0.4678], ["In", 0.7699, 0.7307, 0.475], ["P", 0.1485, 0.3577, 0.4272], ["P", 0.3797, 0.1227, 0.4269], ["P", 0.1207, 0.8878, 0.4281], ["P", 0.3622, 0.6241, 0.4229], ["P", 0.6185, 0.3813, 0.4192], ["P", 0.8708, 0.1239, 0.4174], ["P", 0.6435, 0.8633, 0.4209], ["P", 0.8862, 0.6206, 0.4219], ["In", 0.0067, 0.2554, 0.3765], ["In", 0.2487, 0.0004, 0.3769], ["In", 0.0058, 0.758, 0.3762], ["In", 0.245, 0.4937, 0.3755], ["In", 0.4966, 0.2487, 0.375], ["In", 0.7486, 0.9968, 0.3727], ["In", 0.4985, 0.749, 0.3767], ["In", 0.7518, 0.5013, 0.3744], ["P", 0.125, 0.125, 0.3277], ["P", 0.375, 0.375, 0.3277], ["P", 0.125, 0.625, 0.3277], ["P", 0.375, 0.875, 0.3277], ["P", 0.625, 0.125, 0.3277], ["P", 0.875, 0.375, 0.3277], ["P", 0.625, 0.625, 0.3277], ["P", 0.875, 0.875, 0.3277], ["In", 0.0, 0.0, 0.2809], ["In", 0.25, 0.25, 0.2809], ["In", 0.0, 0.5, 0.2809], ["In", 0.25, 0.75, 0.2809], ["In", 0.5, 0.0, 0.2809], ["In", 0.75, 0.25, 0.2809], ["In", 0.5, 0.5, 0.2809], ["In", 0.75, 0.75, 0.2809], ["P", 0.125, 0.375, 0.2341], ["P", 0.375, 0.125, 0.2341], ["P", 0.125, 0.875, 0.2341], ["P", 0.375, 0.625, 0.2341], ["P", 0.625, 0.375, 0.2341], ["P", 0.875, 0.125, 0.2341], ["P", 0.625, 0.875, 0.2341], ["P", 0.875, 0.625, 0.2341], ["In", 0.0, 0.25, 0.1873], ["In", 0.25, 0.0, 0.1873], ["In", 0.0, 0.75, 0.1873], ["In", 0.25, 0.5, 0.1873], ["In", 0.5, 0.25, 0.1873], ["In", 0.75, 0.0, 0.1873], ["In", 0.5, 0.75, 0.1873], ["In", 0.75, 0.5, 0.1873], ["P", 0.125, 0.125, 0.1405], ["P", 0.375, 0.375, 0.1405], ["P", 0.125, 0.625, 0.1405], ["P", 0.375, 0.875, 0.1405], ["P", 0.625, 0.125, 0.1405], ["P", 0.875, 0.375, 0.1405], ["P", 0.625, 0.625, 0.1405], ["P", 0.875, 0.875, 0.1405], ["In", 0.9996, 0.9957, 0.0953], ["In", 0.2578, 0.2455, 0.0945], ["In", 0.0054, 0.4992, 0.0947], ["In", 0.2546, 0.7448, 0.0919], ["In", 0.4998, 0.9967, 0.0926], ["In", 0.7502, 0.2482, 0.094], ["In", 0.498, 0.5034, 0.0931], ["In", 0.7482, 0.7533, 0.0921], ["P", 0.1371, 0.376, 0.0492], ["P", 0.3827, 0.1285, 0.0439], ["P", 0.1264, 0.8755, 0.048], ["P", 0.3802, 0.624, 0.0409], ["P", 0.629, 0.3796, 0.0484], ["P", 0.861, 0.1057, 0.0495], ["P", 0.6065, 0.8592, 0.0427], ["P", 0.8919, 0.6354, 0.0497], ["In", 0.0049, 0.2356, 0.0169], ["In", 0.2356, 0.0156, 0.0039], ["In", 0.9983, 0.7696, 0.9973], ["In", 0.275, 0.4735, 0.9975], ["In", 0.5101, 0.2611, 0.9981], ["In", 0.7046, 0.0118, 0.0026], ["In", 0.5227, 0.7096, 0.9834], ["In", 0.7739, 0.4967, 0.009], ["O", 0.5715, 0.9614, 0.8155], ["Hf", 0.0734, 0.1093, 0.9198], ["O", 0.4188, 0.7822, 0.5768], ["Hf", 0.702, 0.1329, 0.9098], ["Hf", 0.1867, 0.3236, 0.8899], ["Hf", 0.7607, 0.7075, 0.7486], ["O", 0.7055, 0.2979, 0.6265], ["O", 0.4706, 0.5756, 0.5336], ["O", 0.8937, 0.8109, 0.775], ["O", 0.6912, 0.5656, 0.8786], ["O", 0.8947, 0.7185, 0.6694], ["O", 0.9776, 0.1414, 0.7422], ["O", 0.961, 0.872, 0.5924], ["O", 0.5867, 0.3702, 0.7028], ["O", 0.0199, 0.4417, 0.6148], ["Hf", 0.6141, 0.8993, 0.8763], ["O", 0.3425, 0.0746, 0.7227], ["O", 0.0365, 0.9417, 0.9385], ["Si", 0.0565, 0.1536, 0.6494], ["O", 0.8227, 0.5298, 0.6335], ["O", 0.2867, 0.0832, 0.5327], ["O", 0.4882, 0.795, 0.6553], ["O", 0.0176, 0.1792, 0.5108], ["Hf", 0.6632, 0.9535, 0.6726], ["Hf", 0.6772, 0.1026, 0.8037], ["O", 0.0095, 0.484, 0.7053], ["Hf", 0.7105, 0.3994, 0.7423], ["O", 0.1117, 0.7235, 0.9491], ["O", 0.2927, 0.8585, 0.6876], ["O", 0.3963, 0.6083, 0.7104], ["O", 0.1146, 0.9594, 0.7807], ["O", 0.7843, 0.5516, 0.7365], ["O", 0.8799, 0.3437, 0.9933], ["O", 0.4087, 0.6149, 0.9382], ["O", 0.6754, 0.8328, 0.5228], ["Hf", 0.3367, 0.9224, 0.5476], ["Hf", 0.8008, 0.8938, 0.5595], ["O", 0.431, 0.5846, 0.6206], ["Hf", 0.2799, 0.2448, 0.7132], ["O", 0.9281, 0.2035, 0.6537], ["O", 0.3321, 0.3701, 0.8695], ["O", 0.2177, 0.6936, 0.8786], ["O", 0.0821, 0.4545, 0.864], ["O", 0.16, 0.0107, 0.8739], ["Hf", 0.7842, 0.6556, 0.9232], ["O", 0.0941, 0.63, 0.5085], ["O", 0.628, 0.1521, 0.9703], ["Hf", 0.9479, 0.8853, 0.6552], ["O", 0.6776, 0.1246, 0.6829], ["O", 0.4823, 0.3702, 0.6202], ["O", 0.6748, 0.6226, 0.9721], ["O", 0.3729, 0.8381, 0.7646], ["O", 0.1003, 0.208, 0.8549], ["O", 0.5395, 0.1397, 0.7707], ["O", 0.9671, 0.5843, 0.8122], ["O", 0.3045, 0.2965, 0.5592], ["O", 0.5267, 0.8045, 0.9255], ["O", 0.1648, 0.5995, 0.6618], ["O", 0.6673, 0.2163, 0.8522], ["O", 0.7422, 0.2424, 0.767], ["Hf", 0.026, 0.3353, 0.7336], ["Hf", 0.1601, 0.8559, 0.9025], ["O", 0.746, 0.0129, 0.8619], ["Hf", 0.955, 0.9635, 0.7514], ["O", 0.8639, 0.7941, 0.9558], ["Hf", 0.5972, 0.614, 0.8242], ["O", 0.6104, 0.698, 0.5936], ["O", 0.7721, 0.7963, 0.8811], ["O", 0.2715, 0.9516, 0.9444], ["Hf", 0.2036, 0.8342, 0.7385], ["Hf", 0.3504, 0.0388, 0.8924], ["O", 0.218, 0.2045, 0.7703], ["O", 0.4029, 0.3769, 0.9678], ["O", 0.5679, 0.3823, 0.9024], ["Hf", 0.2318, 0.5425, 0.7131], ["O", 0.347, 0.3963, 0.6942], ["Hf", 0.5358, 0.7322, 0.5268], ["Hf", 0.7305, 0.6728, 0.6432], ["O", 0.1063, 0.1222, 0.9834], ["O", 0.4286, 0.3776, 0.5043], ["O", 0.1242, 0.1851, 0.6066], ["O", 0.6124, 0.5967, 0.6746], ["O", 0.2583, 0.514, 0.5728], ["O", 0.1831, 0.3934, 0.7403], ["Hf", 0.8195, 0.1624, 0.7164], ["O", 0.9962, 0.8523, 0.8655], ["O", 0.041, 0.6614, 0.5921], ["Hf", 0.8783, 0.9225, 0.9101], ["Hf", 0.5668, 0.2159, 0.6362], ["O", 0.7974, 0.0314, 0.7674], ["O", 0.3662, 0.1734, 0.6513], ["O", 0.4504, 0.5709, 0.8568], ["Hf", 0.4265, 0.4567, 0.9081], ["Si", 0.6004, 0.0901, 0.5437], ["O", 0.9305, 0.9216, 0.5157], ["O", 0.1888, 0.6746, 0.7493], ["Hf", 0.281, 0.1588, 0.5925], ["O", 0.7177, 0.0401, 0.5627], ["O", 0.5406, 0.0255, 0.6375], ["Si", 0.9503, 0.2929, 0.5232], ["O", 0.7595, 0.8643, 0.6253], ["Hf", 0.405, 0.4435, 0.5667], ["O", 0.1273, 0.2276, 0.6865], ["Hf", 0.4424, 0.0079, 0.7739], ["Si", 0.9734, 0.4566, 0.8302], ["Hf", 0.1732, 0.0989, 0.8131], ["O", 0.6244, 0.1363, 0.495], ["O", 0.3381, 0.0619, 0.8258], ["O", 0.8461, 0.3342, 0.7069], ["O", 0.8622, 0.3406, 0.4875], ["O", 0.8877, 0.2911, 0.5687], ["Hf", 0.8605, 0.3507, 0.6256], ["O", 0.4085, 0.8237, 0.4957], ["O", 0.5395, 0.7637, 0.8475], ["Hf", 0.1067, 0.5969, 0.9062], ["O", 0.6479, 0.4481, 0.8043], ["Hf", 0.998, 0.5798, 0.6545], ["O", 0.8641, 0.7247, 0.5337], ["O", 0.5413, 0.1809, 0.5751], ["O", 0.5219, 0.9383, 0.7154], ["O", 0.2578, 0.1755, 0.9146], ["Hf", 0.3895, 0.9897, 0.6673], ["O", 0.9779, 0.3678, 0.7919], ["O", 0.6858, 0.7916, 0.7], ["O", 0.1978, 0.4732, 0.9356], ["O", 0.7225, 0.9699, 0.938], ["O", 0.8977, 0.1013, 0.9145], ["O", 0.1913, 0.8384, 0.5316], ["O", 0.9441, 0.6426, 0.8907], ["Hf", 0.9031, 0.3661, 0.9313], ["O", 0.0437, 0.8616, 0.7105], ["O", 0.05, 0.2854, 0.9323], ["O", 0.6173, 0.6426, 0.481], ["O", 0.5846, 0.6819, 0.7631], ["Hf", 0.0255, 0.7746, 0.5439], ["O", 0.3157, 0.9863, 0.6071], ["O", 0.7508, 0.6852, 0.8119], ["Hf", 0.1006, 0.5182, 0.5654], ["Hf", 0.6957, 0.3849, 0.8629], ["O", 0.5033, 0.9923, 0.533], ["O", 0.0556, 0.0198, 0.6547], ["Hf", 0.9048, 0.7291, 0.8346], ["O", 0.0399, 0.403, 0.5236], ["O", 0.8471, 0.9795, 0.6932], ["Hf", 0.4797, 0.7572, 0.7205], ["O", 0.8717, 0.4133, 0.8632], ["O", 0.3299, 0.8719, 0.8763], ["O", 0.7606, 0.2941, 0.9183], ["Hf", 0.4081, 0.7214, 0.8868], ["Hf", 0.4843, 0.4813, 0.6713], ["O", 0.5235, 0.0435, 0.8972], ["Si", 0.4808, 0.7109, 0.6148], ["O", 0.8729, 0.5252, 0.9498]]}, "structure_after_r2scan": {"lattice_angstrom": [[11.81, 0.0, 0.0], [0.0, 11.81, 0.0], [0.0, 0.0, 31.532]], "sites_fractional": [["In", 0.9893, 0.027, 0.472], ["In", 0.3147, 0.2394, 0.492], ["In", 0.0053, 0.4783, 0.4653], ["In", 0.2526, 0.7602, 0.4677], ["In", 0.5201, 0.9841, 0.4637], ["In", 0.7399, 0.2447, 0.4592], ["In", 0.5021, 0.5057, 0.468], ["In", 0.771, 0.7307, 0.4754], ["P", 0.1475, 0.354, 0.4274], ["P", 0.382, 0.1198, 0.4269], ["P", 0.1211, 0.8907, 0.4255], ["P", 0.3643, 0.6225, 0.4219], ["P", 0.6205, 0.3815, 0.419], ["P", 0.8709, 0.123, 0.416], ["P", 0.6461, 0.861, 0.4202], ["P", 0.8866, 0.6182, 0.4222], ["In", 0.0074, 0.2548, 0.3764], ["In", 0.2514, 0.0036, 0.3761], ["In", 0.0047, 0.7555, 0.3763], ["In", 0.2431, 0.492, 0.376], ["In", 0.4971, 0.2479, 0.3756], ["In", 0.7469, 0.9961, 0.3723], ["In", 0.5001, 0.7489, 0.3766], ["In", 0.7527, 0.5031, 0.3745], ["P", 0.125, 0.125, 0.3277], ["P", 0.375, 0.375, 0.3277], ["P", 0.125, 0.625, 0.3277], ["P", 0.375, 0.875, 0.3277], ["P", 0.625, 0.125, 0.3277], ["P", 0.875, 0.375, 0.3277], ["P", 0.625, 0.625, 0.3277], ["P", 0.875, 0.875, 0.3277], ["In", 0.0, 0.0, 0.2809], ["In", 0.25, 0.25, 0.2809], ["In", 0.0, 0.5, 0.2809], ["In", 0.25, 0.75, 0.2809], ["In", 0.5, 0.0, 0.2809], ["In", 0.75, 0.25, 0.2809], ["In", 0.5, 0.5, 0.2809], ["In", 0.75, 0.75, 0.2809], ["P", 0.125, 0.375, 0.2341], ["P", 0.375, 0.125, 0.2341], ["P", 0.125, 0.875, 0.2341], ["P", 0.375, 0.625, 0.2341], ["P", 0.625, 0.375, 0.2341], ["P", 0.875, 0.125, 0.2341], ["P", 0.625, 0.875, 0.2341], ["P", 0.875, 0.625, 0.2341], ["In", 0.0, 0.25, 0.1873], ["In", 0.25, 0.0, 0.1873], ["In", 0.0, 0.75, 0.1873], ["In", 0.25, 0.5, 0.1873], ["In", 0.5, 0.25, 0.1873], ["In", 0.75, 0.0, 0.1873], ["In", 0.5, 0.75, 0.1873], ["In", 0.75, 0.5, 0.1873], ["P", 0.125, 0.125, 0.1405], ["P", 0.375, 0.375, 0.1405], ["P", 0.125, 0.625, 0.1405], ["P", 0.375, 0.875, 0.1405], ["P", 0.625, 0.125, 0.1405], ["P", 0.875, 0.375, 0.1405], ["P", 0.625, 0.625, 0.1405], ["P", 0.875, 0.875, 0.1405], ["In", 0.9961, 0.9989, 0.0946], ["In", 0.2554, 0.2479, 0.0938], ["In", 0.0026, 0.502, 0.0944], ["In", 0.2515, 0.7476, 0.0918], ["In", 0.498, 0.9984, 0.092], ["In", 0.7477, 0.2497, 0.0933], ["In", 0.495, 0.5052, 0.0926], ["In", 0.7459, 0.7556, 0.0921], ["P", 0.1333, 0.3786, 0.0483], ["P", 0.3806, 0.1312, 0.0424], ["P", 0.122, 0.8776, 0.047], ["P", 0.3746, 0.6257, 0.0401], ["P", 0.6246, 0.3808, 0.0473], ["P", 0.8553, 0.1061, 0.0474], ["P", 0.603, 0.8602, 0.0418], ["P", 0.8885, 0.6386, 0.0489], ["In", 0.9974, 0.2406, 0.0166], ["In", 0.2289, 0.0203, 0.003], ["In", 0.9887, 0.7762, 0.9961], ["In", 0.2674, 0.4781, 0.9953], ["In", 0.5051, 0.2663, 0.9957], ["In", 0.6944, 0.015, 0.9999], ["In", 0.5132, 0.7117, 0.9823], ["In", 0.7674, 0.5021, 0.0085], ["O", 0.5642, 0.9664, 0.8138], ["Hf", 0.0661, 0.1133, 0.9198], ["O", 0.4144, 0.7798, 0.5748], ["Hf", 0.7053, 0.1418, 0.9079], ["Hf", 0.1732, 0.3289, 0.887], ["Hf", 0.745, 0.7152, 0.7477], ["O", 0.698, 0.3027, 0.629], ["O", 0.4769, 0.5689, 0.5334], ["O", 0.8802, 0.8159, 0.773], ["O", 0.6784, 0.5716, 0.8779], ["O", 0.8975, 0.7212, 0.6638], ["O", 0.9645, 0.1443, 0.7395], ["O", 0.9614, 0.8746, 0.588], ["O", 0.5788, 0.3861, 0.7064], ["O", 0.0153, 0.4383, 0.6155], ["Hf", 0.6024, 0.9074, 0.8756], ["O", 0.3399, 0.082, 0.7214], ["O", 0.0242, 0.9471, 0.9376], ["Si", 0.0453, 0.1577, 0.646], ["O", 0.8189, 0.5304, 0.6332], ["O", 0.2733, 0.0766, 0.5303], ["O", 0.4768, 0.7955, 0.6546], ["O", 0.9919, 0.1615, 0.5136], ["Hf", 0.6566, 0.955, 0.671], ["Hf", 0.6702, 0.1095, 0.8016], ["O", 0.0294, 0.4801, 0.7051], ["Hf", 0.71, 0.4086, 0.7418], ["O", 0.0997, 0.73, 0.9475], ["O", 0.2892, 0.8592, 0.6894], ["O", 0.3836, 0.6076, 0.709], ["O", 0.0981, 0.9581, 0.7793], ["O", 0.779, 0.5637, 0.7327], ["O", 0.875, 0.3506, 0.9924], ["O", 0.3966, 0.6178, 0.9369], ["O", 0.6694, 0.8353, 0.5207], ["Hf", 0.331, 0.9189, 0.5462], ["Hf", 0.7988, 0.8908, 0.5575], ["O", 0.4246, 0.5841, 0.6186], ["Hf", 0.2708, 0.2457, 0.7096], ["O", 0.9158, 0.2025, 0.6512], ["O", 0.3189, 0.3772, 0.8674], ["O", 0.2044, 0.6971, 0.8773], ["O", 0.0723, 0.463, 0.8616], ["O", 0.1454, 0.0152, 0.8717], ["Hf", 0.7732, 0.661, 0.9222], ["O", 0.0651, 0.6103, 0.5097], ["O", 0.6228, 0.1574, 0.9672], ["Hf", 0.9411, 0.8886, 0.6513], ["O", 0.6665, 0.1263, 0.6809], ["O", 0.4783, 0.3697, 0.6206], ["O", 0.6654, 0.6241, 0.9711], ["O", 0.3565, 0.8447, 0.7655], ["O", 0.0923, 0.2157, 0.8503], ["O", 0.5303, 0.1459, 0.7702], ["O", 0.952, 0.5911, 0.8099], ["O", 0.3113, 0.2868, 0.5596], ["O", 0.5161, 0.8075, 0.9248], ["O", 0.1619, 0.6071, 0.6598], ["O", 0.6677, 0.2231, 0.8507], ["O", 0.7348, 0.248, 0.7643], ["Hf", 0.0317, 0.3261, 0.7363], ["Hf", 0.1469, 0.8597, 0.9008], ["O", 0.7374, 0.0178, 0.8598], ["Hf", 0.9407, 0.9663, 0.7479], ["O", 0.8522, 0.8001, 0.9551], ["Hf", 0.5841, 0.6218, 0.8223], ["O", 0.6053, 0.702, 0.5927], ["O", 0.7624, 0.801, 0.8799], ["O", 0.2555, 0.9605, 0.942], ["Hf", 0.188, 0.8362, 0.7385], ["Hf", 0.3356, 0.0434, 0.8895], ["O", 0.1748, 0.1949, 0.7613], ["O", 0.394, 0.3802, 0.9656], ["O", 0.5545, 0.3828, 0.8989], ["Hf", 0.2152, 0.5391, 0.7122], ["O", 0.3308, 0.398, 0.6881], ["Hf", 0.537, 0.7291, 0.527], ["Hf", 0.7281, 0.6746, 0.642], ["O", 0.0997, 0.128, 0.9825], ["O", 0.4215, 0.3775, 0.5026], ["O", 0.1065, 0.1891, 0.6016], ["O", 0.6044, 0.6003, 0.6704], ["O", 0.2546, 0.5092, 0.5674], ["O", 0.1891, 0.3873, 0.7435], ["Hf", 0.8099, 0.1705, 0.7127], ["O", 0.9844, 0.8575, 0.8644], ["O", 0.0375, 0.6548, 0.5913], ["Hf", 0.8675, 0.9262, 0.909], ["Hf", 0.5608, 0.2168, 0.6333], ["O", 0.7827, 0.0343, 0.7631], ["O", 0.3494, 0.1698, 0.6481], ["O", 0.4387, 0.5769, 0.8553], ["Hf", 0.4158, 0.4605, 0.906], ["Si", 0.6022, 0.0918, 0.5408], ["O", 0.9213, 0.8986, 0.5075], ["O", 0.1786, 0.6766, 0.7478], ["Hf", 0.2632, 0.1523, 0.5902], ["O", 0.7195, 0.0393, 0.5585], ["O", 0.5316, 0.0247, 0.6355], ["Si", 0.9462, 0.2856, 0.5248], ["O", 0.7578, 0.8695, 0.6226], ["Hf", 0.4023, 0.441, 0.5662], ["O", 0.1193, 0.234, 0.6812], ["Hf", 0.436, 0.0117, 0.7728], ["Si", 0.9621, 0.4647, 0.8288], ["Hf", 0.1584, 0.0993, 0.8105], ["O", 0.6255, 0.1354, 0.4917], ["O", 0.3236, 0.0694, 0.8219], ["O", 0.844, 0.3417, 0.7047], ["O", 0.8711, 0.3435, 0.4856], ["O", 0.8721, 0.299, 0.5674], ["Hf", 0.8523, 0.3556, 0.6258], ["O", 0.4125, 0.828, 0.4936], ["O", 0.5277, 0.7704, 0.8469], ["Hf", 0.094, 0.6017, 0.9055], ["O", 0.6442, 0.4573, 0.8029], ["Hf", 0.9979, 0.5791, 0.6539], ["O", 0.8503, 0.7189, 0.5379], ["O", 0.5531, 0.1877, 0.5722], ["O", 0.5145, 0.9375, 0.7144], ["O", 0.2431, 0.1805, 0.9118], ["Hf", 0.3816, 0.9916, 0.6657], ["O", 0.9672, 0.375, 0.7907], ["O", 0.6908, 0.7943, 0.6954], ["O", 0.1834, 0.477, 0.9348], ["O", 0.7093, 0.9741, 0.9351], ["O", 0.8856, 0.1069, 0.9136], ["O", 0.1896, 0.8263, 0.5277], ["O", 0.9321, 0.6477, 0.8886], ["Hf", 0.8953, 0.3748, 0.9307], ["O", 0.0345, 0.8661, 0.7076], ["O", 0.0384, 0.2882, 0.9293], ["O", 0.6159, 0.644, 0.4793], ["O", 0.5688, 0.6918, 0.7609], ["Hf", 0.0184, 0.7601, 0.5422], ["O", 0.3068, 0.9815, 0.6052], ["O", 0.7365, 0.6917, 0.8111], ["Hf", 0.0951, 0.508, 0.5646], ["Hf", 0.6866, 0.3936, 0.8617], ["O", 0.4981, 0.0, 0.5322], ["O", 0.0508, 0.0238, 0.6516], ["Hf", 0.891, 0.7356, 0.833], ["O", 0.0502, 0.3796, 0.5254], ["O", 0.8402, 0.9849, 0.6893], ["Hf", 0.4522, 0.7617, 0.7198], ["O", 0.8624, 0.421, 0.862], ["O", 0.316, 0.8759, 0.8748], ["O", 0.7517, 0.3061, 0.918], ["Hf", 0.3968, 0.7263, 0.8859], ["Hf", 0.4746, 0.4851, 0.6712], ["O", 0.5052, 0.0446, 0.8943], ["Si", 0.4751, 0.7108, 0.6141], ["O", 0.8662, 0.5339, 0.949]]}, "definitions": "The barrier for holes is the channel's valence edge less the insulator's, and that for electrons is the insulator's conduction edge less the channel's. By our own rule, the glass's valence edge passes over one filled level for every 20 anions, which in oxides usually puts it 0.2 to 0.7 eV under the highest, and with nitrogen can put it further. Its conduction edge passes over up to as many empty levels that are spread over fewer than ten atoms.", "run_times": ["r²SCAN and HSE06 on the channel's crystal in our DFT code (8 atoms): 28 s on 16 vCPUs (AMD EPYC).", "melt, quench and vibrations of the glass with PET-MAD, 6 runs (99 atoms): 1,576 to 2,757 s each on 4 vCPUs (AMD EPYC).", "r²SCAN relaxation of the glass in our DFT code, 6 runs (99 atoms): 158 to 299 s each on 16 vCPUs (AMD EPYC, Intel Xeon).", "levels of the glass in our DFT code, once with HSE06 and twice with dielectric-dependent PBE0, 6 runs (99 atoms): 419 to 753 s each on 16 vCPUs (AMD EPYC, Intel Xeon).", "melt and quench of the insulator on the channel with PET-MAD, 10 runs (241 atoms): 789 to 1,068 s each on 16 vCPUs (AMD EPYC, Intel Xeon).", "r²SCAN relaxation of the stack in our DFT code, 10 runs (241 atoms): 368 to 852 s each on 16 vCPUs (AMD EPYC, Intel Xeon)."]}